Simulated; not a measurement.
{"formula": "La2Ag3InAl4", "space_group": "P-4m2", "property": "Bader charges", "method": {"name": "r²SCAN, with Bader's analysis of the density", "program": "our DFT code", "known_error": "In our tests on over 100 crystals, our DFT code's and VASP's mean charges of an element differed by 0.01 e in the median, and by about 0.3 e at most, in perchlorates, where our DFT code's match a calculation with all the electrons."}, "notes": ["Sites are numbered by element in the order of the structure's list, and are given only where an element's atoms differ by 0.05 e or more.", "A Bader charge is not an oxidation state: in a salt it's usually smaller, and in an alloy it also counts how the atoms share the space.", "Our own script averages the atoms' charges, and gives any maximum of the density on a bond between two like atoms of a non-metal or metalloid to those atoms.", "Electrons between the atoms, as in an electride, count as an atom's unless the density has a maximum there."], "structure": {"cell": {"a": 4.457, "c": 10.999}, "sites": [["La", "2g", 0, 0.5, 0.2557], ["Ag", "1a", 0, 0, 0], ["Ag", "2g", 0, 0.5, 0.6253], ["In", "1b", 0.5, 0.5, 0], ["Al", "1c", 0.5, 0.5, 0.5], ["Al", "1d", 0, 0, 0.5], ["Al", "2g", 0, 0.5, 0.8552]], "relaxed_in": "r²SCAN", "starting_structure": "a calculated one from the Alexandria database"}, "values": {"mean_charges_e": {"La": 1.48, "Ag": -1.8, "In": -0.85, "Al": 0.82}, "charges_of_unlike_sites_e": {"Ag1": -1.08, "Ag2": -2.16, "Al1": 0.99, "Al2": 1.0, "Al3": 0.65}, "mean_basin_volumes_Å3": {"La": 23.8, "Ag": 28.7, "In": 27.3, "Al": 14.4}}, "ground_state": {"method": "r²SCAN", "program": "our DFT code", "energy_above_hull_meV_per_atom": 28, "magnetic_order": "none"}, "run_times": {"this_property": ["Our DFT code, r²SCAN single point with Bader charges (10 atoms, 384 k-points): 36 s on 4 vCPUs (AMD EPYC)."]}}